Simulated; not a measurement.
{"formula": "Sr5Cu2O8", "space_group": "I4/mmm", "property": "spin–orbit splittings at the band edges", "method": {"name": "r²SCAN with spin–orbit coupling", "program": "dft", "known_error": "In our tests on 11 semiconductors with no atom heavier than tellurium, r²SCAN's split-off energies were typically 5% under the measured ones (in Carrier and Wei, arXiv:cond-mat/0403409), while its gaps are usually too narrow, and its spin splittings have had only one test against measurement (Sakano et al., arXiv:1205.3005)."}, "notes": ["The bands, and so the gap, were made self-consistent with spin–orbit coupling, with no atom moved.", "The crystal has an inversion, which with time reversal keeps every level twofold, so no band's spins are split.", "Coordinates of k are in the reciprocal axes of the conventional cell.", "The remaining notes are on the crystal's structure and ground state.", "In our tests on oxides and fluorides of Cu or Ag that is beyond divalent, the gap in r²SCAN was typically 45 to 65% narrower than HSE06's, which may itself be too wide."], "structure": {"cell": {"a": 8.067, "c": 6.519}, "sites": [["Sr", "2a", 0, 0, 0], ["Sr", "8h", 0.2761, 0.2761, 0], ["Cu", "4d", 0, 0.5, 0.25], ["O", "16n", 0, 0.2689, 0.2344]], "relaxed_in": "r²SCAN", "starting_structure": "a calculated one, made by putting other elements into a structure from the Materials Project or the Crystallography Open Database and relaxing it with the learned potential PET-OMat"}, "values": {"r²SCAN_gap_without_the_coupling_eV": 0.82, "r²SCAN_gap_with_the_coupling_eV": 0.83, "valence_top_at": "zone-boundary point k = (1, 0, 0)", "conduction_bottom_at": "zone-boundary point k = (1, 0, 0)", "valence_spin_splitting_meV": 0, "valence_spin_splitting_coefficient_α_eV_Å": 0, "conduction_spin_splitting_meV": 0, "conduction_spin_splitting_coefficient_α_eV_Å": 0}, "ground_state": {"method": "r²SCAN", "program": "dft", "energy_above_hull_meV_per_atom": 36, "magnetic_order": "none"}, "notes_on_the_results": {"notes": ["Without the coupling, neither edge is a threefold level that lies clear of the other bands, so no split-off energy is given."]}, "run_times": {"this_property": ["r²SCAN+SOC single point with band energies (15 atoms, 4×4×4 k-mesh, with a search for the band edges over many further k-points): 11 s on 16 vCPUs (AMD EPYC)."]}}